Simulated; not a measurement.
{"material": "amorphous Ta₈₃Ba₁₇ oxide", "family": "optical oxide films and glasses", "design": {"base": "Ta", "second": "Ba", "second_percent": 17, "third": null, "third_percent": 0, "fourth": null, "fourth_percent": 0}, "nominal_atomic_percent": {"Ba": 5.24, "O": 69.18, "Ta": 25.58}, "method": "One cell of this glass, which learned potentials quenched from the melt and DFT then relaxed. One cell's values scatter about the glass's. Springs kept the hot anions from pairing. So fast a quench leaves more disorder than a real glass has, and the composition may really crystallise or unmix. VASP then calculated the cells in r²SCAN+rVV10 at one k-point, without spin. A cell counts as relaxed if no force is over 0.15 eV/Å. A learned potential proposes how the ions follow a strain or a field, and directions in which it slides are pinned. That can leave one cell's modulus a fifth too high. The moduli are Voigt's averages, an upper bound. Neighbours are counted within 1.32 times the cation's usual distance to its three nearest anions, and their means are over the cations. The mean bond length averages each kind of bond's median. The formation energy is from the elements' crystals and molecules, whose runs had their own cutoff and k-meshes, with no correction. The electrons' responses are plain r²SCAN's. The spectrum is of independent electrons on a finer mesh, with the empty bands raised by HSE06's shift. Tauc's line is fitted where α is 30,000 to 200,000 per cm, and no gap is given where it ends well below the cells' lowest transitions. The index is at 633 nm, from ε∞ in a finite field, with that spectrum's dispersion.", "check_against_measurements": {"summary": "Against measurements on dense films and bulk glasses of oxides and oxynitrides, this method's mean error, and its root-mean-square error in a change, were: density 1% low and 5% (45 cases); Young's modulus 18% low and 21% (29 cases); index 1% high and 3% (34 cases); dielectric constant κ 3% low and 37% (76 cases); Tauc gap 13% low and 23% (31 cases, and 1 with no value). Over amorphous materials of all sorts, they were 1% high and 2% for 50 bond lengths, and 1% high and 13% for 53 coordination numbers. No formation energy or thermal conductivity was compared.", "properties": {"density": {"bar": "met", "least_change_taken_as_resolved": "12%"}, "Young's modulus": {"bar": "missed, with an error in a change of 21% (23% among films), against a bar of 11% and 64% for predicting no change", "least_change_taken_as_resolved": "26%"}, "refractive index": {"bar": "missed, with an error in a change of 4.1% among films, against a bar of 3.5% and 19% for predicting no change", "least_change_taken_as_resolved": "7%"}, "dielectric constant κ": {"bar": "missed, with an error in a change of 37% (45% among films), against a bar of 15% and 90% for predicting no change", "least_change_taken_as_resolved": "57%"}, "Tauc gap": {"bar": "missed, with an error in a change of 23%, against a bar of 9% and 39% for predicting no change", "least_change_taken_as_resolved": "26%"}, "mean bond length": {"bar": "missed, with an error in a change of 2.7% among films, against a bar of 2% and 22% for predicting no change", "least_change_taken_as_resolved": "4%"}, "mean coordination number": {"bar": "missed, with an error in a change of 13% (15% among films), against a bar of 10% and 69% for predicting no change", "least_change_taken_as_resolved": "17%"}}}, "atoms_in_the_cell": {"Ba": 5, "O": 70, "Ta": 26}, "density_g_per_cm3": 6.948, "youngs_modulus_gpa": 54.312, "mean_coordination": 5.774, "mean_bond_length_angstrom": 2.119, "formation_energy_ev_per_atom": -3.086, "static_dielectric_constant": 15.39, "refractive_index": 1.979, "tauc_gap_ev": 4.861, "bulk_modulus_gpa": 46.122, "shear_modulus_gpa": 20.829, "electronic_dielectric_constant": 3.773, "hse06_gap_between_levels_at_gamma_ev": 4.859, "failures": [], "structure_from_the_learned_potential": {"cubic_cell_side_angstrom": 11.68, "positions_angstrom": {"Ba": [[6.974, 10.71, 3.441], [9.235, 10.577, 11.191], [3.41, 3.457, 5.702], [0.941, 9.346, 5.267], [2.014, 3.238, 10.207]], "O": [[7.515, 4.957, 2.616], [8.27, 7.608, 3.31], [11.134, 7.388, 3.212], [9.315, 6.494, 9.902], [1.302, 1.811, 5.682], [3.725, 2.363, 3.346], [5.796, 7.749, 7.087], [3.39, 4.986, 11.601], [3.109, 9.512, 3.023], [2.387, 5.322, 8.73], [5.187, 5.933, 9.607], [10.158, 5.797, 1.232], [10.279, 8.431, 5.656], [2.978, 10.614, 6.536], [0.138, 3.331, 8.189], [4.277, 5.673, 6.694], [1.815, 1.095, 8.264], [9.237, 10.304, 2.339], [7.883, 6.943, 0.675], [0.28, 1.558, 3.25], [10.572, 0.628, 1.217], [0.335, 10.19, 2.661], [5.076, 10.494, 7.877], [1.051, 10.362, 11.599], [10.672, 0.325, 7.319], [3.433, 7.689, 10.965], [10.587, 2.62, 5.956], [10.133, 9.179, 9.055], [5.626, 6.521, 4.226], [1.534, 3.735, 3.293], [0.85, 4.409, 5.775], [10.206, 3.641, 3.375], [4.506, 1.582, 7.713], [0.6, 2.614, 0.686], [8.299, 10.575, 5.665], [10.951, 11.226, 4.816], [8.01, 6.666, 5.722], [3.303, 8.011, 5.364], [7.287, 4.689, 11.005], [3.379, 6.797, 2.689], [5.791, 8.408, 2.473], [11.324, 6.43, 8.019], [6.513, 10.01, 11.352], [10.376, 5.585, 5.426], [5.268, 6.289, 0.922], [1.234, 5.817, 0.997], [8.127, 3.595, 4.956], [4.262, 0.395, 9.91], [9.105, 0.992, 3.868], [3.351, 8.144, 8.001], [5.587, 3.583, 0.991], [3.589, 10.204, 0.23], [10.004, 1.346, 10.457], [7.071, 2.739, 8.502], [10.817, 7.972, 11.548], [6.436, 4.479, 6.624], [10.133, 4.062, 11.018], [8.09, 1.494, 6.527], [5.331, 0.318, 1.528], [2.56, 10.339, 9.238], [9.338, 4.352, 7.606], [3.303, 2.318, 0.838], [8.777, 2.68, 1.305], [1.686, 8.22, 1.049], [1.033, 8.04, 9.738], [4.76, 3.322, 10.097], [6.475, 0.988, 10.74], [2.258, 0.352, 2.139], [5.281, 9.455, 4.967], [6.594, 2.207, 3.098]], "Ta": [[9.66, 7.142, 4.641], [4.984, 2.16, 1.997], [11.133, 4.852, 7.049], [1.854, 2.251, 2.105], [5.386, 4.924, 11.248], [9.383, 0.282, 5.766], [6.927, 6.846, 2.242], [6.237, 6.276, 5.99], [4.248, 8.17, 3.733], [2.215, 9.191, 10.622], [8.946, 5.488, 11.384], [8.239, 3.281, 3.09], [0.286, 1.676, 7.227], [10.857, 7.657, 9.54], [3.043, 6.611, 0.829], [0.007, 3.112, 4.382], [3.801, 6.348, 8.359], [4.47, 9.164, 6.694], [5.228, 11.217, 11.457], [11.528, 7.05, 1.391], [10.474, 11.495, 2.926], [3.429, 11.637, 8.095], [5.634, 1.916, 9.32], [7.973, 3.34, 6.844], [10.331, 2.314, 0.229], [1.922, 10.28, 1.681]]}}, "structure_relaxed_by_dft": {"cubic_cell_side_angstrom": 11.588, "positions_angstrom": {"Ba": [[6.895, 10.627, 3.35], [8.992, 10.762, 10.917], [3.373, 3.545, 5.726], [0.954, 9.279, 5.162], [2.099, 3.13, 10.141]], "O": [[7.424, 4.975, 2.589], [8.216, 7.617, 3.359], [11.147, 7.347, 3.252], [9.057, 6.494, 9.602], [1.122, 1.751, 5.67], [3.667, 2.327, 3.358], [5.847, 7.803, 7.08], [3.467, 4.896, 11.512], [3.001, 9.374, 2.999], [2.382, 5.266, 8.749], [5.288, 5.871, 9.567], [10.067, 5.639, 1.493], [10.247, 8.326, 5.71], [2.963, 10.573, 6.472], [0.102, 3.353, 8.193], [4.301, 5.728, 6.83], [1.726, 1.124, 8.223], [9.13, 10.246, 2.148], [7.923, 7.087, 0.721], [0.332, 1.495, 3.234], [10.455, 0.75, 1.16], [0.301, 10.111, 2.578], [5.037, 10.492, 7.875], [0.973, 10.191, 11.451], [10.451, 0.303, 7.298], [3.364, 7.477, 10.703], [10.382, 2.695, 6.011], [9.958, 9.206, 9.031], [5.602, 6.515, 4.286], [1.481, 3.719, 3.33], [0.86, 4.323, 5.776], [10.104, 3.456, 3.302], [4.431, 1.647, 7.643], [0.631, 2.679, 0.708], [8.153, 10.367, 5.621], [10.797, 11.08, 4.732], [7.997, 6.582, 5.758], [3.283, 7.933, 5.399], [7.408, 4.794, 11.077], [3.396, 6.7, 2.683], [5.72, 8.369, 2.478], [11.209, 6.468, 7.818], [6.411, 9.792, 11.243], [10.331, 5.455, 5.275], [5.288, 6.278, 0.909], [1.317, 5.624, 1.146], [8.058, 3.607, 4.844], [4.174, 0.446, 9.86], [8.985, 0.928, 3.798], [3.347, 8.164, 8.027], [5.623, 3.531, 1.042], [3.529, 10.019, 0.17], [10.092, 1.548, 10.249], [7.139, 2.642, 8.42], [10.619, 7.385, 11.369], [6.371, 4.384, 6.569], [10.207, 4.259, 10.946], [7.93, 1.438, 6.352], [5.293, 0.281, 1.453], [2.441, 10.308, 9.138], [9.213, 4.417, 7.563], [3.313, 2.298, 0.839], [8.657, 2.713, 1.17], [1.67, 8.058, 0.94], [0.904, 7.944, 9.627], [4.912, 3.256, 10.061], [6.529, 0.773, 10.518], [2.246, 0.325, 2.003], [5.195, 9.443, 4.92], [6.56, 2.112, 3.08]], "Ta": [[9.604, 7.08, 4.644], [4.936, 2.109, 1.995], [11.01, 4.807, 6.996], [1.85, 2.241, 2.132], [5.506, 4.851, 11.187], [9.232, 0.175, 5.696], [6.901, 6.849, 2.234], [6.208, 6.241, 6.046], [4.203, 8.093, 3.752], [2.152, 9.043, 10.45], [9.043, 5.726, 11.319], [8.147, 3.259, 2.981], [0.149, 1.672, 7.261], [10.628, 7.595, 9.325], [3.082, 6.499, 0.811], [11.58, 3.05, 4.401], [3.775, 6.373, 8.513], [4.471, 9.128, 6.689], [5.168, 11.049, 11.319], [11.493, 6.825, 1.468], [10.364, 11.412, 2.811], [3.345, 0.003, 8.035], [5.668, 1.843, 9.182], [7.956, 3.3, 6.713], [10.294, 2.466, 0.178], [1.891, 10.156, 1.597]]}}, "run_times": ["melt and quench on the learned potential PET-MAD-S 1.6 (with VASP's single points, to correct its pressure), 6 runs (101 to 103 atoms): 9,296 to 19,247 s each on 4 vCPUs (AMD EPYC).", "r²SCAN+rVV10 relaxation in VASP, 6 runs (101 to 103 atoms): 757 to 4,687 s each on 16 vCPUs (AMD EPYC, Intel Xeon).", "r²SCAN response to a field in VASP, 4 runs (101 to 103 atoms): 2,161 to 4,337 s each on 16 vCPUs (AMD EPYC).", "r²SCAN+rVV10 force constants in VASP, 4 runs (101 to 103 atoms): 706 to 1,718 s each on 16 vCPUs (AMD EPYC, Intel Xeon).", "r²SCAN+rVV10 elastic constants in VASP, 5 runs (101 to 103 atoms): 1,154 to 2,256 s each on 16 vCPUs (AMD EPYC, Intel Xeon).", "HSE06 levels in VASP, 4 runs (101 to 103 atoms): 360 to 554 s each on 16 vCPUs (AMD EPYC, Intel Xeon).", "r²SCAN optical spectrum in VASP, 4 runs (101 to 103 atoms): 824 to 1,915 s each on 16 vCPUs (AMD EPYC, Intel Xeon).", "r²SCAN response to a field in VASP (again, by damped steps, as the Born charges had missed their sum rule) (101 atoms): 3,526 s on 16 vCPUs (AMD EPYC).", "r²SCAN+rVV10 elastic constants in VASP, with no result: 1,569 s on 16 vCPUs (Intel Xeon)."]}